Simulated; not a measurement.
{"formula": "ThI2Cl2", "space_group": "C2/m", "property": "spin–orbit splittings at the band edges", "method": {"name": "r²SCAN with spin–orbit coupling", "program": "dft", "known_error": "In our tests on 11 semiconductors with no atom heavier than tellurium, r²SCAN's split-off energies were typically 5% under the measured ones (in Carrier and Wei, arXiv:cond-mat/0403409), while its gaps are usually too narrow, and its spin splittings have had only one test against measurement (Sakano et al., arXiv:1205.3005)."}, "notes": ["The bands, and so the gap, were made self-consistent with spin–orbit coupling, with no atom moved.", "The crystal has an inversion, which with time reversal keeps every level twofold, so no band's spins are split.", "Coordinates of k are in the reciprocal axes of the conventional cell.", "The remaining notes are on the crystal's structure and ground state.", "The gap of a halide in r²SCAN+rVV10 is typically 25 to 35% too narrow, by our tests.", "With spin–orbit coupling a gap in r²SCAN+rVV10 is usually too narrow, so it needn't be nearer the real one than the gap without."], "values": {"r²SCAN_gap_without_the_coupling_eV": 3.0, "r²SCAN_gap_with_the_coupling_eV": 2.77, "valence_top_at": "zone-boundary point k = (1, 0, 0)", "conduction_bottom_at": "zone-boundary point k = (1, 0, −0.5)", "valence_spin_splitting_meV": 0, "valence_spin_splitting_coefficient_α_eV_Å": 0, "conduction_spin_splitting_meV": 0, "conduction_spin_splitting_coefficient_α_eV_Å": 0}, "structure": {"cell": {"a": 11.375, "b": 8.561, "c": 7.774, "beta": 92.63}, "sites": [["Th", "4i", 0.2036, 0, 0.4343], ["I", "4i", 0.0536, 0, 0.7625], ["I", "4i", 0.3381, 0, 0.1186], ["Cl", "8j", 0.1395, 0.3114, 0.3752]], "relaxed_in": "r²SCAN+rVV10", "starting_structure": "a calculated one, made by putting other elements into a structure from the Materials Project or the Crystallography Open Database and relaxing it with the learned potential PET-OMat"}, "ground_state": {"method": "r²SCAN+rVV10", "program": "dft", "energy_above_hull_meV_per_atom": 29, "magnetic_order": "none"}, "notes_on_the_results": {"notes": ["Without the coupling, neither edge is a threefold level that lies clear of the other bands, so no split-off energy is given."]}, "run_times": {"this_property": ["r²SCAN single point, 2 runs (10 atoms): 8 s (24 k-points) and 17 s (128 k-points) on 4 vCPUs.", "r²SCAN single point with band energies (10 atoms, 24 k-points, bands at 73 k-points): 10 s on 16 vCPUs (AMD EPYC).", "r²SCAN single point with band energies, 2 runs (10 atoms, 24 k-points): 14 s (bands at 20 k-points) and 15 s (bands at 17 k-points) on 4 vCPUs (Intel Xeon).", "r²SCAN+SOC single point with band energies (10 atoms, 24 k-points, with a search for the band edges over many further k-points): 19 s on 16 vCPUs (AMD EPYC).", "Together these used 11 vCPU-minutes."]}}